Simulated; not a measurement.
{"formula": "RaFeTeO6", "space_group": "P312", "property": "Bader charges", "method": {"name": "r²SCAN+U (U = 2.5 eV on Fe), with Bader's analysis of the density", "program": "our DFT code", "known_error": "In our tests on over 100 crystals, our DFT code's and VASP's mean charges of an element differed by 0.01 e in the median, and by about 0.3 e at most, in perchlorates, where our DFT code's match a calculation with all the electrons."}, "notes": ["Sites are numbered by element in the order of the structure's list, and are given only where an element's atoms differ by 0.05 e or more.", "A range is over the atoms of one site, which the magnetic order or its distortion makes unlike.", "A Bader charge is not an oxidation state: in a salt it's usually smaller, and in an alloy it also counts how the atoms share the space.", "Our own script averages the atoms' charges, and gives any maximum of the density on a bond between two like atoms of a non-metal or metalloid to those atoms.", "The values leave out spin–orbit coupling.", "The remaining notes are on the crystal's structure and ground state.", "Nearly all the compounds of Ra from which the hull is built are copies of like elements' compounds, so a missing competing phase is likelier than usual.", "In our tests on oxides, the gap in r²SCAN with a U missed measured ones by 0.5 eV on average, and was about as often too wide as too narrow.", "r²SCAN+U can choose the wrong magnetic order, or give one to a crystal that really has none."], "caution": "The crystal's structure or ground state is in some doubt; see the notes after the results.", "structure": {"cell": {"a": 5.2, "c": 5.965}, "sites": [["Ra", "1a", 0, 0, 0], ["Fe", "1d", "1/3", "2/3", 0.5], ["Te", "1f", "2/3", "1/3", 0.5], ["O", "6l", -0.0038, 0.3892, 0.6843]], "relaxed_in": "r²SCAN+U (U = 2.5 eV on Fe)", "starting_structure": "a guess, made by putting other elements into another crystal's structure, with its cell estimated from like compounds, by learned potentials and a fit to DFT's volumes"}, "values": {"mean_charges_e": {"Ra": 1.75, "Fe": 1.97, "Te": 3.4, "O": -1.19}, "charges_of_unlike_sites_e": {"O": {"from": -1.24, "to": -1.14}}, "mean_basin_volumes_Å3": {"Ra": 29.9, "Fe": 7.1, "Te": 8.7, "O": 15.5}}, "ground_state": {"method": "r²SCAN+U", "program": "our DFT code", "energy_above_hull_meV_per_atom": 12, "magnetic_order": "ferromagnetic", "kind_of_order_is_decided_in_this_method": false}, "notes_on_the_results": {"notes": ["The remaining notes are on the crystal's structure and ground state.", "The magnetic order is undecided, since the lowest states are too close to rank with confidence.", "A distortion to a lower symmetry strains the crystal by up to 2.5% and shifts atoms by up to 0.09 Å, which is averaged out in the structure that is given."]}, "run_times": {"this_property": ["Our DFT code, r²SCAN+U single point with Bader charges (9 atoms, 294 k-points, spin-polarised): 29 s on 16 vCPUs (Intel Xeon)."]}}